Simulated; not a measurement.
{"formula": "Ti3NiRu2", "space_group": "P4/mmm", "property": "plasma frequency and Fermi velocity", "method": {"name": "r²SCAN", "program": "The DFT code and BoltzTraP2 26.3.1", "known_error": "In our tests on 28 metals, its plasma frequencies missed the measured ones by 13% in the median and were mostly too high, most of all in the magnets Fe and FeSn, at 1.7 and 2.6 times the measured."}, "notes": ["BoltzTraP2 interpolated the bands from 5061 irreducible k-points. The sums over the Fermi surface are at 300 K, without spin–orbit coupling. The plasma frequency is Drude's, unscreened. All electrons are taken to have one mean free path λ, which isn't calculated. Correlations that make electrons heavier are left out.", "These are the figures of the magnetic order that is given, and can change much with that order.", "The remaining notes are on the crystal's structure and ground state.", "r²SCAN can give a metal moments that are too large, or that the real one lacks, and can choose the wrong order."], "structure": {"cell": {"a": 3.067, "c": 8.996}, "sites": [["Ti", "1a", 0, 0, 0], ["Ti", "2g", 0, 0, 0.3383], ["Ni", "1d", 0.5, 0.5, 0.5], ["Ru", "2h", 0.5, 0.5, 0.1711]], "relaxed_in": "r²SCAN", "starting_structure": "a calculated one from the Alexandria database"}, "values": {"plasma_frequency_eV": 3.08, "rms_fermi_velocity_1e5_m_per_s": 3.55, "resistivity_times_mean_free_path_1e-16_ohm_m2": 22.5, "lowest_plasma_frequency_eV": 2.78, "highest_plasma_frequency_eV": 3.22, "resistivity_times_mean_free_path_along_best_axis_1e-16_ohm_m2": 21.3, "resistivity_times_mean_free_path_along_worst_axis_1e-16_ohm_m2": 25.3}, "ground_state": {"method": "r²SCAN", "program": "dft", "energy_above_hull_meV_per_atom": 28, "magnetic_order": "antiferromagnetic"}, "notes_on_the_results": {"notes": ["The plasma frequency is 3.22 eV in the ab plane and 2.78 along c, with a root mean square of 3.08. On their own k-mesh, these sums have 0.41 states per eV and atom at the Fermi level.", "The resistivity times λ is 21.3 × 10⁻¹⁶ Ω m² in the ab plane and 25.3 along c, with a harmonic mean of 22.5."]}, "run_times": {"this_property": ["r²SCAN single point with band energies, 25 runs (12 atoms, 512 k-points, spin-polarised): from 16 s (bands at 60 k-points) to 62 s (bands at 356 k-points) on 16 vCPUs (AMD EPYC), summing to 16 min.", "BoltzTraP2, band interpolation and Boltzmann transport, 5 runs (12 atoms): from 5 s (14 bands, 60 irreducible k-points) to 37 s (16 bands, 1,826 irreducible k-points) on 4 vCPUs (AMD EPYC), summing to 72 s.", "BoltzTraP2, band interpolation and Boltzmann transport (12 atoms, 16 bands, 5,061 irreducible k-points): 3.8 min on 32 vCPUs (AMD EPYC).", "Together these used 6.5 vCPU-hours."]}}